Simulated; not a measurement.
{"formula": "CsTmSiS4", "space_group": "P2_12_12_1", "property": "dielectric response", "method": {"name": "r²SCAN perturbation theory for the field, and r²SCAN+rVV10 finite displacements for the vibrations, at 0 K", "program": "our DFT code", "known_error": "In our tests against measurements, in r²SCAN, electronic permittivities of main-group and closed-shell compounds were typically 4% too high (65 crystals), and static ones under 20 were 4% off (85, mostly measured at room temperature), but no tested crystal had 4f in the core without being an oxide."}, "notes": ["The indices and the reflectance, at normal incidence, hold well below the gap and above the vibrations, and the polarisability is by Clausius and Mossotti's relation. A single permittivity is a mean over directions, and the single index and the reflectance follow from the mean electronic permittivity. The principal indices are listed lowest first, and the birefringence is their spread.", "Tensors have x along a and y in the plane of a and b, and a Born tensor is that of the atom at its site's listed position, with a row for each direction of the field. An element's sites are numbered in the structure's order.", "The listed frequencies are harmonic, at Γ and transverse, with each degenerate set given once. Stability away from Γ wasn't calculated.", "The static permittivity is for a cell that keeps its shape, so it leaves out any part from a piezoelectric strain.", "The remaining notes are on the crystal's structure and ground state.", "Tm is calculated as trivalent, with its 4f electrons held in the core, so their moment and levels are left out. Its PAW file is pslibrary's, regenerated with an added f projector that was set by agreement with VASP.", "Tm's empty 4f level may really lie below the conduction band, and narrow the gap.", "The gap in r²SCAN+rVV10 is usually too narrow, unless a real 4f level lies inside it."], "caution": "Some of these results are doubtful; see the notes after them.", "structure": {"cell": {"a": 6.25, "b": 6.625, "c": 17.516}, "sites": [["Cs", "4a", 0.0009, 0.0104, 0.0309], ["Tm", "4a", 0.2081, 0.5185, 0.7282], ["Si", "4a", 0.2099, 0.0211, 0.3321], ["S", "4a", 0.0578, 0.5158, 0.0958], ["S", "4a", 0.0632, 0.7458, 0.8523], ["S", "4a", 0.1011, 0.2454, 0.8431], ["S", "4a", 0.1039, 0.0787, 0.2194]], "relaxed_in": "r²SCAN+rVV10", "starting_structure": "a measured one from the Crystallography Open Database"}, "values": {"static_permittivity": 9.03, "electronic_permittivity": 4.33, "ionic_permittivity": 4.7, "refractive_index": 2.08, "principal_refractive_indices": [1.953, 2.123, 2.159], "birefringence": 0.206, "reflectance_below_the_gap": 0.123, "electronic_polarisability_Å3_per_formula_unit": 22.8, "static_permittivity_tensor": [[11.3, 0, 0], [0, 9.5, 0], [0, 0, 6.33]], "electronic_permittivity_tensor": [[4.66, 0, 0], [0, 4.51, 0], [0, 0, 3.81]], "born_charges_e": [{"site": "Cs", "mean": 1.44, "tensor": [[1.16, -0.01, -0.01], [-0.01, 1.28, 0.04], [-0.01, 0.05, 1.9]]}, {"site": "Tm", "mean": 3.31, "tensor": [[4.2, -0.03, 0.18], [-0.07, 3.56, -0.04], [-0.09, 0.16, 2.17]]}, {"site": "Si", "mean": 2.38, "tensor": [[3.04, -0.09, 0.05], [-0.04, 2.5, -0.42], [-0.31, -0.05, 1.59]]}, {"site": "S1", "mean": -1.76, "tensor": [[-2.33, 0.07, 0.18], [0.11, -1.17, 0.03], [0.3, 0.07, -1.79]]}, {"site": "S2", "mean": -1.75, "tensor": [[-1.91, -0.05, 0.01], [-0.06, -2.09, -0.2], [-0.01, -0.06, -1.26]]}, {"site": "S3", "mean": -1.83, "tensor": [[-1.96, 0.11, -0.2], [0.12, -2.34, 0.27], [-0.11, 0.18, -1.18]]}, {"site": "S4", "mean": -1.79, "tensor": [[-2.2, -0.37, -0.23], [-0.38, -1.75, 0.4], [-0.14, 0.2, -1.42]]}], "infrared_active_frequencies_cm-1": [19, 37, 40, 41, 43, 50, 54, 55, 71, 80, 84, 84, 85, 86, 90, 103, 127, 127, 137, 144, 147, 149, 152, 153, 155, 159, 160, 169, 173, 180, 189, 195, 196, 208, 227, 228, 230, 243, 243, 255, 264, 269, 279, 283, 283, 296, 300, 302, 410, 413, 413, 502, 505, 506, 543, 550, 552, 565, 569, 573], "permittivity_that_each_adds": [0.0, 0.66, 0.0, 0.0, 0.0, 0.01, 0.06, 0.0, 0.0, 0.0, 0.09, 0.01, 0.09, 0.31, 0.02, 0.89, 0.03, 0.0, 0.15, 0.0, 0.11, 0.8, 0.07, 0.06, 0.03, 0.01, 0.07, 0.06, 0.17, 0.06, 0.05, 0.0, 0.0, 0.02, 0.0, 0.01, 0.08, 0.0, 0.0, 0.04, 0.05, 0.03, 0.04, 0.0, 0.14, 0.0, 0.03, 0.03, 0.0, 0.0, 0.0, 0.15, 0.01, 0.0, 0.01, 0.03, 0.12, 0.03, 0.0, 0.03], "other_optical_frequencies_cm-1": [24, 30, 58, 66, 81, 89, 104, 138, 143, 161, 180, 189, 207, 229, 255, 279, 294, 409, 502, 543, 565], "highest_polar_longitudinal_frequency_cm-1": 589}, "ground_state": {"method": "r²SCAN+rVV10", "program": "our DFT code", "energy_above_hull_meV_per_atom": 0, "magnetic_order_without_4f_moments": "none"}, "notes_on_the_results": {"notes": ["Of the 4.70 that the ions add to the mean permittivity, 0.89 comes from the vibration at 103 cm⁻¹ (kinetic energy 67% S and 24% Tm), 0.80 from that at 149 cm⁻¹ (61% S and 28% Tm) and 0.66 from that at 37 cm⁻¹ (69% Cs, 18% Tm and 10% S). The polar vibrations' mean frequency, weighted by what each adds and taken over inverse squares, is 79 cm⁻¹.", "The lowest optical vibration's kinetic energy is 52% Tm and 37% S, and the highest one's 63% Si and 37% S.", "The lowest frequency is too near zero to tell whether the crystal would distort, since for such a vibration a real one under 20 cm⁻¹ can't be told from an imaginary one."]}, "run_times": {"this_property": ["Our DFT code, r²SCAN+rVV10 finite-difference Γ-point phonons with their ground state (28 atoms, 18 k-points): 37 min on 16 vCPUs (AMD EPYC).", "Our DFT code, r²SCAN DFPT permittivity and Born charges with their ground state (28 atoms, 18 k-points, 4×4×4 k-mesh for the field's response in a reduced basis): 5.3 min on 16 vCPUs (AMD EPYC).", "Together these used 11 vCPU-hours."]}}